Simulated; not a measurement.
{"material": "amorphous Ge₆₈Ti₂₂Si₁₀ oxide", "family": "optical oxide films and glasses", "design": {"base": "Ge", "second": "Ti", "second_percent": 22, "third": "Si", "third_percent": 10, "fourth": null, "fourth_percent": 0}, "nominal_atomic_percent": {"Ge": 22.67, "O": 66.67, "Si": 3.33, "Ti": 7.33}, "method": "One cell of this glass, which learned potentials quenched from the melt and DFT then relaxed. One cell's values scatter about the glass's. Springs kept the hot anions from pairing. So fast a quench leaves more disorder than a real glass has, and the composition may really crystallise or unmix. VASP then calculated the cells in r²SCAN+rVV10 at one k-point, without spin. A cell counts as relaxed if no force is over 0.15 eV/Å. A learned potential proposes how the ions follow a strain or a field, and directions in which it slides are pinned. That can leave one cell's modulus a fifth too high. The moduli are Voigt's averages, an upper bound. Neighbours are counted within 1.32 times the cation's usual distance to its three nearest anions, and their means are over the cations. The mean bond length averages each kind of bond's median. The formation energy is from the elements' crystals and molecules, whose runs had their own cutoff and k-meshes, with no correction. The electrons' responses are plain r²SCAN's. The spectrum is of independent electrons on a finer mesh, with the empty bands raised by HSE06's shift. Tauc's line is fitted where α is 30,000 to 200,000 per cm, and no gap is given where it ends well below the cells' lowest transitions. The index is at 633 nm, from ε∞ in a finite field, with that spectrum's dispersion.", "check_against_measurements": {"summary": "Against measurements on dense films and bulk glasses of oxides and oxynitrides, this method's mean error, and its root-mean-square error in a change, were: density 1% low and 5% (45 cases); Young's modulus 18% low and 21% (29 cases); index 1% high and 3% (34 cases); dielectric constant κ 3% low and 37% (76 cases); Tauc gap 13% low and 23% (31 cases, and 1 with no value). Over amorphous materials of all sorts, they were 1% high and 2% for 50 bond lengths, and 1% high and 13% for 53 coordination numbers. No formation energy or thermal conductivity was compared.", "properties": {"density": {"bar": "met", "least_change_taken_as_resolved": "12%"}, "Young's modulus": {"bar": "missed, with an error in a change of 21% (23% among films), against a bar of 11% and 64% for predicting no change", "least_change_taken_as_resolved": "26%"}, "refractive index": {"bar": "missed, with an error in a change of 4.1% among films, against a bar of 3.5% and 19% for predicting no change", "least_change_taken_as_resolved": "7%"}, "dielectric constant κ": {"bar": "missed, with an error in a change of 37% (45% among films), against a bar of 15% and 90% for predicting no change", "least_change_taken_as_resolved": "57%"}, "Tauc gap": {"bar": "missed, with an error in a change of 23%, against a bar of 9% and 39% for predicting no change", "least_change_taken_as_resolved": "26%"}, "mean bond length": {"bar": "missed, with an error in a change of 2.7% among films, against a bar of 2% and 22% for predicting no change", "least_change_taken_as_resolved": "4%"}, "mean coordination number": {"bar": "missed, with an error in a change of 13% (15% among films), against a bar of 10% and 69% for predicting no change", "least_change_taken_as_resolved": "17%"}}}, "atoms_in_the_cell": {"Ge": 22, "O": 66, "Si": 4, "Ti": 7}, "density_g_per_cm3": 3.616, "youngs_modulus_gpa": 55.38, "mean_coordination": 4.212, "mean_bond_length_angstrom": 1.757, "formation_energy_ev_per_atom": -2.179, "bulk_modulus_gpa": 40.705, "shear_modulus_gpa": 21.748, "failures": [], "structure_from_the_learned_potential": {"cubic_cell_side_angstrom": 11.276, "positions_angstrom": {"Ge": [[1.049, 0.44, 0.505], [0.947, 9.043, 8.537], [1.682, 10.268, 3.516], [5.895, 9.942, 0.986], [6.356, 7.416, 2.87], [7.413, 0.471, 3.678], [3.465, 5.998, 4.019], [5.271, 3.294, 8.027], [11.233, 1.802, 7.801], [6.613, 1.718, 6.684], [10.39, 0.525, 4.732], [7.308, 1.742, 1.112], [1.407, 6.61, 6.577], [5.467, 7.525, 7.995], [1.049, 7.288, 2.567], [0.507, 2.992, 3.42], [9.472, 0.542, 10.443], [7.015, 6.207, 5.505], [10.305, 5.306, 10.402], [3.581, 3.046, 2.925], [9.175, 8.856, 9.721], [8.361, 6.479, 8.237]], "O": [[10.556, 1.758, 3.479], [6.667, 4.674, 4.734], [8.32, 7.704, 10.74], [4.864, 2.077, 6.782], [5.909, 10.92, 10.764], [5.75, 9.208, 8.278], [3.968, 7.154, 8.722], [1.949, 11.221, 10.386], [8.46, 10.422, 10.102], [3.967, 0.235, 8.732], [5.407, 2.698, 9.667], [3.962, 4.312, 4.07], [7.277, 1.744, 5.07], [0.138, 4.111, 2.097], [1.919, 8.294, 9.772], [5.888, 10.988, 4.136], [6.077, 2.917, 0.963], [3.226, 10.816, 4.118], [2.056, 2.256, 3.256], [8.966, 8.107, 8.132], [2.202, 5.901, 10.874], [2.829, 6.55, 5.555], [1.229, 7.975, 0.986], [6.868, 0.406, 7.799], [8.893, 10.988, 4.254], [1.651, 1.675, 8.275], [3.089, 3.735, 10.084], [9.127, 3.514, 5.484], [10.71, 6.61, 2.634], [5.596, 8.358, 0.044], [0.228, 4.07, 10.434], [1.754, 5.68, 8.028], [0.453, 10.724, 4.642], [4.728, 7.08, 3.48], [7.864, 2.083, 2.806], [1.687, 10.466, 7.919], [8.365, 5.915, 6.59], [8.426, 1.814, 11.076], [10.796, 9.505, 9.461], [7.469, 7.273, 4.214], [6.683, 9.024, 2.309], [5.703, 6.996, 6.351], [10.602, 0.152, 0.439], [2.154, 5.968, 2.85], [9.167, 5.21, 9.098], [11.07, 6.881, 10.303], [8.984, 4.622, 3.109], [9.475, 5.216, 0.655], [1.421, 2.135, 0.586], [10.466, 1.054, 6.394], [10.238, 1.251, 9.093], [6.779, 6.359, 1.539], [4.359, 4.731, 7.902], [11.143, 6.083, 5.961], [0.899, 8.201, 7.035], [1.527, 8.528, 3.671], [6.718, 6.603, 8.913], [7.11, 0.082, 1.753], [4.636, 1.672, 3.089], [1.535, 10.801, 1.88], [5.31, 5.402, 10.749], [0.581, 3.761, 4.96], [3.484, 3.75, 1.308], [11.031, 3.521, 7.625], [6.984, 3.279, 7.475], [4.478, 10.567, 1.836]], "Si": [[2.361, 0.317, 8.858], [4.522, 0.039, 3.281], [1.307, 7.253, 10.827], [10.125, 5.174, 2.134]], "Ti": [[6.573, 6.912, 11.095], [1.801, 3.824, 0.071], [4.868, 3.721, 11.098], [5.656, 10.881, 8.957], [3.195, 5.537, 9.083], [10.598, 4.362, 6.111], [7.966, 3.538, 4.175]]}}, "structure_relaxed_by_dft": {"cubic_cell_side_angstrom": 11.251, "positions_angstrom": {"Ge": [[1.055, 0.427, 0.518], [0.959, 9.046, 8.512], [1.681, 10.231, 3.54], [5.891, 9.92, 0.977], [6.352, 7.375, 2.841], [7.401, 0.454, 3.663], [3.46, 5.966, 4.011], [5.24, 3.296, 8.005], [11.237, 1.826, 7.791], [6.617, 1.729, 6.68], [10.366, 0.529, 4.742], [7.288, 1.739, 1.101], [1.395, 6.589, 6.576], [5.452, 7.51, 7.963], [1.038, 7.263, 2.573], [0.489, 3.012, 3.413], [9.458, 0.539, 10.415], [7.005, 6.172, 5.471], [10.279, 5.288, 10.37], [3.573, 3.017, 2.921], [9.152, 8.834, 9.679], [8.347, 6.453, 8.201]], "O": [[10.525, 1.762, 3.48], [6.628, 4.635, 4.717], [8.311, 7.652, 10.685], [4.857, 2.072, 6.753], [5.893, 10.918, 10.739], [5.783, 9.186, 8.26], [3.949, 7.16, 8.697], [1.996, 11.21, 10.387], [8.428, 10.399, 10.068], [3.981, 0.244, 8.7], [5.375, 2.691, 9.648], [3.977, 4.284, 4.057], [7.255, 1.724, 5.055], [0.13, 4.105, 2.055], [1.92, 8.299, 9.762], [5.883, 10.932, 4.128], [6.074, 2.941, 0.967], [3.232, 10.762, 4.142], [2.039, 2.255, 3.289], [8.943, 8.086, 8.085], [2.196, 5.897, 10.872], [2.819, 6.471, 5.561], [1.218, 7.97, 0.999], [6.894, 0.433, 7.814], [8.882, 10.952, 4.246], [1.678, 1.725, 8.293], [3.073, 3.737, 10.066], [9.077, 3.457, 5.499], [10.669, 6.594, 2.623], [5.605, 8.336, 0.015], [0.229, 4.052, 10.401], [1.716, 5.688, 8.06], [0.467, 10.715, 4.667], [4.724, 7.058, 3.48], [7.846, 2.071, 2.792], [1.657, 10.501, 7.911], [8.365, 5.877, 6.551], [8.42, 1.819, 11.052], [10.771, 9.494, 9.428], [7.486, 7.219, 4.171], [6.692, 8.984, 2.288], [5.7, 6.987, 6.315], [10.584, 0.122, 0.437], [2.151, 5.936, 2.831], [9.159, 5.174, 9.049], [11.043, 6.87, 10.28], [8.97, 4.603, 3.123], [9.428, 5.201, 0.641], [1.411, 2.128, 0.606], [10.45, 1.055, 6.409], [10.24, 1.301, 9.098], [6.749, 6.303, 1.508], [4.319, 4.731, 7.877], [11.065, 6.129, 6.01], [1.007, 8.223, 6.997], [1.514, 8.486, 3.7], [6.695, 6.559, 8.87], [7.093, 0.071, 1.738], [4.626, 1.636, 3.057], [1.538, 10.775, 1.904], [5.249, 5.407, 10.688], [0.511, 3.868, 4.912], [3.47, 3.732, 1.306], [11.024, 3.543, 7.584], [6.964, 3.308, 7.465], [4.457, 10.496, 1.84]], "Si": [[2.376, 0.348, 8.851], [4.514, 0.004, 3.281], [1.302, 7.254, 10.812], [10.084, 5.16, 2.121]], "Ti": [[6.561, 6.881, 11.045], [1.786, 3.815, 0.081], [4.852, 3.722, 11.074], [5.663, 10.862, 8.934], [3.179, 5.536, 9.082], [10.504, 4.398, 6.107], [7.938, 3.508, 4.168]]}}, "run_times": ["melt and quench on the learned potential PET-MAD-S 1.6 (with VASP's single points, to correct its pressure), 6 runs (99 to 102 atoms): 7,635 to 11,663 s each on 4 vCPUs (AMD EPYC).", "r²SCAN+rVV10 relaxation in VASP, 6 runs (99 to 102 atoms): 599 to 1,730 s each on 16 vCPUs (AMD EPYC).", "r²SCAN response to a field in VASP, 4 runs (99 to 102 atoms): 1,769 to 3,824 s each on 16 vCPUs (AMD EPYC, Intel Xeon).", "r²SCAN response to a field in VASP (again, by damped steps, as the Born charges had missed their sum rule), 3 runs (99 atoms): 1,818 to 4,972 s each on 16 vCPUs (AMD EPYC, Intel Xeon).", "r²SCAN+rVV10 force constants in VASP, 4 runs (99 to 102 atoms): 1,645 to 2,140 s each on 16 vCPUs (AMD EPYC).", "r²SCAN+rVV10 elastic constants in VASP, 5 runs (99 to 102 atoms): 2,586 to 4,510 s each on 16 vCPUs (AMD EPYC).", "HSE06 levels in VASP, 4 runs (99 to 102 atoms): 329 to 501 s each on 16 vCPUs (AMD EPYC).", "r²SCAN optical spectrum in VASP, 4 runs (99 to 102 atoms): 701 to 1,013 s each on 16 vCPUs (AMD EPYC, Intel Xeon).", "r²SCAN+rVV10 elastic constants in VASP, with no result: 2,559 s on 16 vCPUs (AMD EPYC)."]}